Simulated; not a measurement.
{"formula": "CaHgO2", "space_group": "R-3m", "property": "effective masses", "method": {"name": "r²SCAN without spin–orbit coupling or phonons, as the bare bands' conductivity masses, averaged over each edge's carriers at 300 K", "program": "The DFT code and BoltzTraP2 26.3.1", "known_error": "In our tests against HSE06 with spin–orbit coupling, r²SCAN's mean masses were 8% off for the electrons of 12 semiconductors and 13% off for the holes of nine, which were mostly too light."}, "notes": ["A carrier's mass is the harmonic mean over directions.", "The distance to the next band is the least at one k-point, among the states within 0.1 eV of the edge.", "Spin–orbit coupling on its heavy atoms can change the masses markedly.", "Coordinates of k are in the reciprocal axes of the conventional cell.", "The remaining notes are on the crystal's structure and ground state.", "The gap in r²SCAN is typically 20 to 30% too narrow, by our tests."], "caution": "Some of these results are doubtful; see the notes after them.", "values": {"electron_mass_mₑ": 0.63, "electron_masses_by_direction_mₑ": {"in the ab plane": 1.1, "along c": 0.33}, "electron_density_of_states_mass_mₑ": 0.76, "effective_density_of_conduction_states_at_300_K_per_cm3": 1.7e+19, "conduction_bottom_at": "Γ", "distance_to_the_next_conduction_band_eV": 3.66, "hole_mass_mₑ": 1.6, "hole_masses_by_direction_mₑ": {"in the ab plane": 2.4, "along c": 0.91}, "hole_density_of_states_mass_mₑ": 2.8, "effective_density_of_valence_states_at_300_K_per_cm3": 1.2e+20, "valence_top_at": "zone-boundary point k = (0, 0, 1.5)", "distance_to_the_next_valence_band_eV": 0.0}, "structure": {"cell": {"a": 3.575, "c": 18.699}, "sites": [["Ca", "3a", 0, 0, 0], ["Hg", "3b", 0, 0, 0.5], ["O", "6c", 0, 0, 0.3949]], "relaxed_in": "r²SCAN", "starting_structure": "a calculated one from the Materials Project"}, "ground_state": {"method": "r²SCAN", "program": "dft", "energy_above_hull_meV_per_atom": 0, "magnetic_order": "none"}, "notes_on_the_results": {"notes": ["Two bands meet at the valence top.", "HSE06 puts the conduction bottom at zone-boundary point k = (0.5, 0, 0.5), so the electrons' masses may differ from these."]}, "run_times": {"this_property": ["r²SCAN single point with band energies, 5 runs (4 atoms, 196 k-points): from 7 s (bands at 98 k-points) to 10 s (bands at 290 k-points) on 4 vCPUs (AMD EPYC), summing to 40 s.", "BoltzTraP2, band interpolation and Boltzmann transport (4 atoms, 3 bands, 598 irreducible k-points): 15 s on 4 vCPUs (AMD EPYC).", "Together these used 3.7 vCPU-minutes."]}}